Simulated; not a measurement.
{"formula": "CaHfTiIr2", "space_group": "I-4m2", "property": "Mössbauer parameters", "of": {"nucleus": "193Ir"}, "method": {"name": "r²SCAN", "program": "dft", "known_error": "These runs use's own PAW data, which differ from the ground state's."}, "notes": ["Spin–orbit coupling is left out, which can move the gradients at and beside Hf and Ir. In our tests it moved some heavy elements' by next to nothing, and Bi's in Bi₂Se₃ by over half."], "values": {"sites": {"Ir": {"isomer_shift_mm_per_s": 2.82, "quadrupole_splitting_mm_per_s": -4.49, "Vzz_1e21_V_per_m2": -29.1, "asymmetry": 0.1, "Vzz_axis": "along c (towards a neighbouring Ir)"}}}, "structure": {"cell": {"a": 4.332, "c": 11.029}, "sites": [["Ca", "2a", 0, 0, 0], ["Hf", "2c", 0, 0.5, 0.25], ["Ti", "2d", 0, 0.5, 0.75], ["Ir", "4e", 0, 0, 0.3826]], "relaxed_in": "r²SCAN", "starting_structure": "a calculated one from the Alexandria database"}, "ground_state": {"method": "r²SCAN", "program": "dft", "energy_above_hull_meV_per_atom": 30, "magnetic_order": "none"}, "notes_on_the_results": {"notes": ["The parameters are for atoms at rest. Velocities are for the γ ray of 73 keV. The splitting has the sign of eQVzz, for the ground level's tabulated quadrupole moment Q of +751 mb (Stone, IAEA, INDC(NDS)-0833, 2021).", "By Löwdin's projections in the DFT code, Ir's d orbitals hold 8.06 electrons, and dxy + dx²−y² − (dxz + dyz)/2 − dz² is +0.07, with z along the axis of Vzz. These counts move charge from anions to cations, so they compare only between sites with like neighbours, and to about 0.03 electron. A positive imbalance makes Vzz more positive, but uneven p orbitals, which aren't counted, often outweigh it.", "The isomer shift is against Ir metal, from the density at the nucleus by a straight line that is fitted to the measured shifts of 7 sites. So few sites make the known error itself unsure, and five of them are complex ions, which we calculated in salts of our own choice."]}, "run_times": {"this_property": ["r²SCAN single point with electric field gradients (5 atoms, 4,000 k-points): 1.8 min on 4 vCPUs (Intel Xeon).", "r²SCAN single point with electric field gradients on a coarser k-mesh as a check (5 atoms, 1,944 k-points): 33 s on 4 vCPUs (Intel Xeon).", "r²SCAN single point (5 atoms, 864 k-points): 29 s on 4 vCPUs (AMD EPYC).", "Together these used 11 vCPU-minutes."]}}